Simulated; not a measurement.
{"subject": "A step of wet etching: the Si–N bond of Si(NH₂)₂(OH)–NHSiH₃, attacked in water by HF₂⁻, with 1 further water molecule", "context": "The cluster is a free molecule that stands for one site of silicon nitride, with no lattice to hold it. The etchant is met in buffered and dilute HF. Clusters and etchants are crossed systematically, so this needn't be a workable etch, and one step's rate isn't a film's etch rate.", "cluster_smiles": "N[Si:1](N)(O)[NH:2][SiH3]", "etchant_smiles": "[F-:3].F", "numbered_atoms": "1 is the centre, 2 leaves it, and 3 or an atom like it attacks. Protons on N, O, S and halogens are free to move, so the names are of the starting forms.", "total_charge": -1, "method": {"search": "A learned potential (OrbMol-v2), with a correction for the solvent that we fitted to DFT, searched at random for the complexes, intermediates and saddles, with protons passing directly or by way of the other molecules. It kept only paths on which the named etchant breaks the named bond, though a water may bind the centre too, and which leave the cluster's other bonds whole. So an attack by another of the molecules, on another bond or on a capping group may be faster. Most of that search ran on a quicker network that we taught to copy the potential, which then refined the lowest. All structures are closed shells, so no path by way of radicals, or of the solid's own electrons and holes, was searched.", "structures_and_vibrations": "B3LYP-D4 in PySCF, in a C-PCM continuum of water with SMD's radii (but at least 2 Å for metals), then converged the lowest candidates, followed each saddle downhill to both its ends by relaxations in short steps, and gave the vibrations, by differences of its forces. Its basis is def2-SVP on H to F, and def2-TZVP on heavier atoms without the main groups' f functions, with diffuse functions on N, chalcogens and halogens. Every structure, vibration and energy here is from DFT or beyond. ", "energies": "Final energies are single points by PySCF, in the def2-TZVPD basis with density fitting, in SMD's continuum of water at 25 °C, with SMD18's radii for Br and I and at least 2 Å for each metal. Elements past Kr have def2's scalar-relativistic core potentials, and there is no other relativity, no spin–orbit coupling and no counterpoise correction. The second continuum is C-PCM, with 1.2 times the van der Waals radii (1.32 Å for H, and at least 2.4 Å for metals) and no surface tensions. The values in a vacuum are on the same structures. There most ions with two or more negative charges don't bind their last electrons, which only the basis holds in. CCSD(T) is a composite estimate of its basis limit in a vacuum, with ωB97M-V's solvation energy added: Hartree–Fock in quadruple zeta, MP2's correlation extrapolated from triple and quadruple zeta (both by PySCF), and Psi4's DLPNO-CCSD(T) less its local MP2 in triple zeta, with its normal cut-offs, but for a tight one on pairs and looser ones on triples. The bases are jun-cc-pV(n+d)Z for H, B to F and Al to Cl, cc-pwCVnZ for the d block, and aug-cc-pwCVnZ less its highest diffuse shell for the heavier p block, with core potentials from Cu on. The d block's outer cores and the heavier p block's d shells are correlated, and other cores are frozen. On 14 small reactions of ours, the local approximation was 0.014 eV (0.6% of their mean size) from canonical CCSD(T) on average, and at most 0.04 eV (3%), and bound every complex a little too weakly.", "charges_and_bond_orders": "Charges, Wiberg's bond orders (both in intrinsic atomic orbitals) and frontier levels are ωB97M-V's in SMD. Atoms are numbered by their lines in that point's own structure, and angles are in degrees.", "free_energies": "A free energy adds to each method's energy the zero-point and thermal terms of a rigid rotor and harmonic oscillator, with Grimme's free-rotor entropy for soft modes, at 1 mol/L. Each state is the lowest arrangement that was found for it, with no symmetry number or entropy of conformers, so values are for one bond. Changes of conformer and of hydrogen bonds, the moves of protons away from an intermediate's centre or within the reactants' and products' complexes, and a metal's uptake of water are all taken to be fast.", "barriers_and_rates": "The barrier is the largest rise in free energy along the path, from the separate reactants, their complex, or any intermediate that is reached before that rise's top. B3LYP-D4, with estimated thermal terms, judges which minima off the path are so reached. But where such a minimum seemed deep enough to raise the barrier, and its way in lay within about 30 kJ/mol of that top, ωB97M-V at 25 °C settles it for all methods. Every method's barrier is along the path that is lowest by ωB97M-V, which needn't be its own lowest. Rates are Eyring's, with no tunnelling or recrossing. The continuum is that of pure water at 25 °C at every temperature, which is a rough stand-in for a hot or concentrated bath, and its own entropy is counted in the energy. Bringing molecules together costs a gas's entropy here, so a barrier from the separate reactants probably grows too fast with temperature, by roughly 15 kJ/mol in 100 K, and these rates give no reliable activation energy."}, "known_errors": "These calculations missed their check against measurements, in every method. On 31 measured rates of molecules in water, ωB97M-V's barriers are 13 kJ/mol (17%) off on average, which is over a hundredfold in rate. It orders 49 of 53 clearly different pairs of molecules' rates rightly, but its differences are about as far off as the measured ones are large. Against 19 etch rates of Si, Ge and their compounds, each taken as one site's barrier, it's 27 kJ/mol (30%) off, and orders only 16 of 21 clear pairs rightly, so it doesn't predict selectivities. Its 22 activation energies are 30 kJ/mol (51%) too low on average. No molecule tested an oxidation, fluoride's attack on Si, or any bond of Si or Ge but Si–O, and nothing tested HfO₂, ZrO₂, a low-k film or any III–V compound but AlN. For Si–N bonds, ωB97M-V's barriers are 38 kJ/mol (40%) too low on average against six etch rates of silicon nitride, and they wrongly make it faster than silica in dilute HF. The continuum alone hydrates a small ion too weakly, so with few waters the separate reactants lie too high, by tens of kJ/mol where there are none, and the levels above them are too low. The barrier can still be much higher, with so little water to carry a proton or hydrate the group that leaves. In our own tests, three new searches in place of the one, with an earlier and less thorough way of following them up, moved 102 barriers by 4 kJ/mol (6%) on average, 13 of them by over 10, and by at most 26. Converging and vibrating the structures again in a triple-zeta basis on every atom moved 21 smaller cases' barriers by 1.2 kJ/mol (1.4%) on average, and by at most 4. The forces leave out the grid's response. Adding it, on a finer grid, moved 34 structures' free energies by 0.3 kJ/mol on average (0.4% of a typical barrier), and by at most 3.", "separate_reactants": {"about": "The zero of every level is the cluster alone at 1 mol/L, and the etchant together with its waters at 1 mol/L, each in the continuum.", "cluster": {"centre": "Si2", "centre's_charge": 1.8, "centre's_neighbours": [{"atoms": "Si2–N5", "group": "NH(Si), which leaves", "length_ang": 1.723, "bond_order": 0.75, "charge": -1.21, "hydrogen_bonds_accepted": 0}, {"atoms": "Si2–N1", "group": "NH₂", "length_ang": 1.705, "bond_order": 0.84, "charge": -1.05, "hydrogen_bonds_accepted": 0, "angle_from_the_leaving_atom": 107}, {"atoms": "Si2–N3", "group": "NH₂", "length_ang": 1.713, "bond_order": 0.81, "charge": -1.06, "hydrogen_bonds_accepted": 0, "angle_from_the_leaving_atom": 121}, {"atoms": "Si2–O4", "group": "OH", "length_ang": 1.667, "bond_order": 0.7, "charge": -0.92, "hydrogen_bonds_accepted": 0, "angle_from_the_leaving_atom": 100}], "highest_filled_eV": -9.376, "lowest_empty_eV": 0.776}, "etchant_with_its_waters": {"molecules": "HF₂⁻ + H₂O", "highest_filled_eV": -11.22, "imaginary_modes_counted_as_real_per_cm": ["16i"]}}, "mechanism": "associative: the centre takes a new group, and the bond breaks afterwards", "lowest_path_found": [{"point": "the reactants' complex", "molecules": "Si₂H₉N₃O + HF₂⁻ + H₂O", "free_energy_at_25_C_kJ_per_mol": {"ωB97M-V": 15.3, "PBE0-D3(BJ)": 10.5, "r²SCAN-D4": 7.8, "LC-ωPBE-D3(BJ)": 17.5, "CCSD(T)": 17.2, "ωB97M-V in C-PCM": 18.7}, "energy_without_thermal_terms_by_ωB97M-V_kJ_per_mol": -40.7, "centre": "Si2", "centre's_charge": 1.79, "centre's_neighbours": [{"atoms": "Si2–N5", "group": "NH(Si), which leaves", "length_ang": 1.723, "bond_order": 0.76, "charge": -1.2, "hydrogen_bonds_accepted": 0}, {"atoms": "Si2–N1", "group": "NH₂", "length_ang": 1.709, "bond_order": 0.82, "charge": -1.05, "hydrogen_bonds_accepted": 0, "angle_from_the_leaving_atom": 105}, {"atoms": "Si2–N3", "group": "NH₂", "length_ang": 1.735, "bond_order": 0.75, "charge": -1.03, "hydrogen_bonds_accepted": 1, "angle_from_the_leaving_atom": 119}, {"atoms": "Si2–O4", "group": "OH", "length_ang": 1.645, "bond_order": 0.76, "charge": -0.95, "hydrogen_bonds_accepted": 0, "angle_from_the_leaving_atom": 104}]}, {"point": "saddle 1", "what": "Between the two ends of its descents, Si2–F7 forms.", "unstable_mode_per_cm": "152i", "that_mode_mostly_changes": ["Si2–F7"], "free_energy_at_25_C_kJ_per_mol": {"ωB97M-V": 52.9, "PBE0-D3(BJ)": 56.4, "r²SCAN-D4": 46.3, "LC-ωPBE-D3(BJ)": 56.4, "CCSD(T)": 59.6, "ωB97M-V in C-PCM": 61.3}, "energy_without_thermal_terms_by_ωB97M-V_kJ_per_mol": -18.7, "centre": "Si2", "centre's_charge": 1.81, "centre's_neighbours": [{"atoms": "Si2–N5", "group": "NH(Si), which leaves", "length_ang": 1.727, "bond_order": 0.75, "charge": -1.2, "hydrogen_bonds_accepted": 0}, {"atoms": "Si2–N1", "group": "NH₂", "length_ang": 1.694, "bond_order": 0.87, "charge": -1.04, "hydrogen_bonds_accepted": 0, "angle_from_the_leaving_atom": 106}, {"atoms": "Si2–N3", "group": "NH₃", "length_ang": 1.829, "bond_order": 0.55, "charge": -0.82, "hydrogen_bonds_accepted": 0, "angle_from_the_leaving_atom": 103}, {"atoms": "Si2–O4", "group": "OH", "length_ang": 1.65, "bond_order": 0.75, "charge": -0.91, "hydrogen_bonds_accepted": 0, "angle_from_the_leaving_atom": 100}, {"atoms": "Si2–F7", "group": "F", "length_ang": 2.395, "bond_order": 0.15, "charge": -0.76, "hydrogen_bonds_accepted": 1, "angle_from_the_leaving_atom": 174}]}, {"point": "intermediate 1", "what": "an adduct", "molecules": "Si₂H₁₀N₃OF + F⁻ + H₂O", "free_energy_at_25_C_kJ_per_mol": {"ωB97M-V": -16.0, "PBE0-D3(BJ)": -11.6, "r²SCAN-D4": -23.6, "LC-ωPBE-D3(BJ)": -9.6, "CCSD(T)": -15.5, "ωB97M-V in C-PCM": -5.9}, "energy_without_thermal_terms_by_ωB97M-V_kJ_per_mol": -100.1, "centre": "Si2", "centre's_charge": 1.8, "centre's_neighbours": [{"atoms": "Si2–N5", "group": "NH(Si), which leaves", "length_ang": 1.74, "bond_order": 0.75, "charge": -1.19, "hydrogen_bonds_accepted": 0}, {"atoms": "Si2–N1", "group": "NH₃", "length_ang": 2.034, "bond_order": 0.4, "charge": -0.78, "hydrogen_bonds_accepted": 0, "angle_from_the_leaving_atom": 89}, {"atoms": "Si2–N3", "group": "NH₂", "length_ang": 1.749, "bond_order": 0.74, "charge": -1.02, "hydrogen_bonds_accepted": 1, "angle_from_the_leaving_atom": 124}, {"atoms": "Si2–O4", "group": "OH", "length_ang": 1.669, "bond_order": 0.72, "charge": -0.96, "hydrogen_bonds_accepted": 0, "angle_from_the_leaving_atom": 119}, {"atoms": "Si2–F8", "group": "F", "length_ang": 1.723, "bond_order": 0.47, "charge": -0.65, "hydrogen_bonds_accepted": 0, "angle_from_the_leaving_atom": 90}]}, {"point": "saddle 2", "what": "Between the two ends of its descents, H14 moves from O4 to O9.", "unstable_mode_per_cm": "641i", "that_mode_mostly_changes": ["O9–H14", "O4–H14"], "free_energy_at_25_C_kJ_per_mol": {"ωB97M-V": 53.6, "PBE0-D3(BJ)": 51.7, "r²SCAN-D4": 37.9, "LC-ωPBE-D3(BJ)": 56.5, "CCSD(T)": 56.6, "ωB97M-V in C-PCM": 67.7}, "energy_without_thermal_terms_by_ωB97M-V_kJ_per_mol": -4.1, "centre": "Si2", "centre's_charge": 1.79, "centre's_neighbours": [{"atoms": "Si2–N5", "group": "NH(Si), which leaves", "length_ang": 1.805, "bond_order": 0.61, "charge": -1.13, "hydrogen_bonds_accepted": 1}, {"atoms": "Si2–N1", "group": "NH₃", "length_ang": 2.047, "bond_order": 0.38, "charge": -0.78, "hydrogen_bonds_accepted": 0, "angle_from_the_leaving_atom": 87}, {"atoms": "Si2–N3", "group": "NH₂", "length_ang": 1.72, "bond_order": 0.81, "charge": -1.05, "hydrogen_bonds_accepted": 0, "angle_from_the_leaving_atom": 120}, {"atoms": "Si2–O4", "group": "OH", "length_ang": 1.633, "bond_order": 0.83, "charge": -1.04, "hydrogen_bonds_accepted": 0, "angle_from_the_leaving_atom": 115}, {"atoms": "Si2–F8", "group": "F", "length_ang": 1.731, "bond_order": 0.46, "charge": -0.65, "hydrogen_bonds_accepted": 0, "angle_from_the_leaving_atom": 89}], "other_changing_bonds": [{"atoms": "O4–H14", "length_ang": 1.149, "bond_order": 0.49}, {"atoms": "O9–H14", "length_ang": 1.288, "bond_order": 0.37}]}, {"point": "intermediate 2", "what": "an adduct", "molecules": "Si₂H₉N₃OF⁻ + HF + H₂O", "free_energy_at_25_C_kJ_per_mol": {"ωB97M-V": 50.9, "PBE0-D3(BJ)": 52.7, "r²SCAN-D4": 40.2, "LC-ωPBE-D3(BJ)": 55.8, "CCSD(T)": 53.5, "ωB97M-V in C-PCM": 68.1}, "energy_without_thermal_terms_by_ωB97M-V_kJ_per_mol": -14.8, "centre": "Si2", "centre's_charge": 1.77, "centre's_neighbours": [{"atoms": "Si2–N5", "group": "NH(Si), which leaves", "length_ang": 1.816, "bond_order": 0.59, "charge": -1.11, "hydrogen_bonds_accepted": 1}, {"atoms": "Si2–N1", "group": "NH₃", "length_ang": 2.115, "bond_order": 0.33, "charge": -0.78, "hydrogen_bonds_accepted": 0, "angle_from_the_leaving_atom": 85}, {"atoms": "Si2–N3", "group": "NH₂", "length_ang": 1.731, "bond_order": 0.79, "charge": -1.05, "hydrogen_bonds_accepted": 0, "angle_from_the_leaving_atom": 117}, {"atoms": "Si2–O4", "group": "O", "length_ang": 1.601, "bond_order": 0.96, "charge": -1.17, "hydrogen_bonds_accepted": 1, "angle_from_the_leaving_atom": 116}, {"atoms": "Si2–F8", "group": "F", "length_ang": 1.744, "bond_order": 0.45, "charge": -0.65, "hydrogen_bonds_accepted": 0, "angle_from_the_leaving_atom": 88}]}, {"point": "saddle 3", "what": "Between the two ends of its descents, H21 moves from F7 to N5.", "unstable_mode_per_cm": "306i", "that_mode_mostly_changes": ["F7–H21", "N5–H21"], "free_energy_at_25_C_kJ_per_mol": {"ωB97M-V": 51.4, "PBE0-D3(BJ)": 52.6, "r²SCAN-D4": 39.3, "LC-ωPBE-D3(BJ)": 54.3, "CCSD(T)": 55.6, "ωB97M-V in C-PCM": 69.0}, "energy_without_thermal_terms_by_ωB97M-V_kJ_per_mol": -10.1, "centre": "Si2", "centre's_charge": 1.77, "centre's_neighbours": [{"atoms": "Si2–N5", "group": "NH₂(Si), which leaves", "length_ang": 1.846, "bond_order": 0.54, "charge": -1.05, "hydrogen_bonds_accepted": 0}, {"atoms": "Si2–N1", "group": "NH₃", "length_ang": 2.101, "bond_order": 0.34, "charge": -0.78, "hydrogen_bonds_accepted": 0, "angle_from_the_leaving_atom": 85}, {"atoms": "Si2–N3", "group": "NH₂", "length_ang": 1.724, "bond_order": 0.8, "charge": -1.05, "hydrogen_bonds_accepted": 0, "angle_from_the_leaving_atom": 116}, {"atoms": "Si2–O4", "group": "O", "length_ang": 1.596, "bond_order": 0.98, "charge": -1.16, "hydrogen_bonds_accepted": 1, "angle_from_the_leaving_atom": 115}, {"atoms": "Si2–F8", "group": "F", "length_ang": 1.739, "bond_order": 0.45, "charge": -0.65, "hydrogen_bonds_accepted": 0, "angle_from_the_leaving_atom": 88}], "other_changing_bonds": [{"atoms": "N5–H21", "length_ang": 1.224, "bond_order": 0.49}, {"atoms": "F7–H21", "length_ang": 1.221, "bond_order": 0.33}], "other_imaginary_modes_counted_as_real_per_cm": ["22i"]}, {"point": "intermediate 3", "what": "an adduct", "molecules": "Si₂H₁₀N₃OF + F⁻ + H₂O", "free_energy_at_25_C_kJ_per_mol": {"ωB97M-V": 42.7, "PBE0-D3(BJ)": 47.2, "r²SCAN-D4": 33.4, "LC-ωPBE-D3(BJ)": 48.2, "CCSD(T)": 44.6, "ωB97M-V in C-PCM": 61.9}, "energy_without_thermal_terms_by_ωB97M-V_kJ_per_mol": -39.3, "centre": "Si2", "centre's_charge": 1.78, "centre's_neighbours": [{"atoms": "Si2–N5", "group": "NH₂(Si), which leaves", "length_ang": 1.988, "bond_order": 0.42, "charge": -0.96, "hydrogen_bonds_accepted": 0}, {"atoms": "Si2–N1", "group": "NH₃", "length_ang": 2.018, "bond_order": 0.39, "charge": -0.76, "hydrogen_bonds_accepted": 0, "angle_from_the_leaving_atom": 171}, {"atoms": "Si2–N3", "group": "NH₂", "length_ang": 1.724, "bond_order": 0.8, "charge": -1.05, "hydrogen_bonds_accepted": 0, "angle_from_the_leaving_atom": 90}, {"atoms": "Si2–O4", "group": "O", "length_ang": 1.59, "bond_order": 0.97, "charge": -1.18, "hydrogen_bonds_accepted": 1, "angle_from_the_leaving_atom": 94}, {"atoms": "Si2–F7", "group": "F", "length_ang": 1.666, "bond_order": 0.54, "charge": -0.63, "hydrogen_bonds_accepted": 0, "angle_from_the_leaving_atom": 88}]}, {"point": "saddle 4", "what": "Between the two ends of its descents, Si2–N5 breaks.", "unstable_mode_per_cm": "159i", "that_mode_mostly_changes": ["Si2–N5"], "free_energy_at_25_C_kJ_per_mol": {"ωB97M-V": 45.6, "PBE0-D3(BJ)": 50.0, "r²SCAN-D4": 37.1, "LC-ωPBE-D3(BJ)": 53.6, "CCSD(T)": 48.6, "ωB97M-V in C-PCM": 63.9}, "energy_without_thermal_terms_by_ωB97M-V_kJ_per_mol": -31.0, "centre": "Si2", "centre's_charge": 1.8, "centre's_neighbours": [{"atoms": "Si2–N5", "group": "NH₂(Si), which leaves", "length_ang": 2.373, "bond_order": 0.22, "charge": -0.97, "hydrogen_bonds_accepted": 0}, {"atoms": "Si2–N1", "group": "NH₃", "length_ang": 1.901, "bond_order": 0.49, "charge": -0.8, "hydrogen_bonds_accepted": 0, "angle_from_the_leaving_atom": 170}, {"atoms": "Si2–N3", "group": "NH₂", "length_ang": 1.714, "bond_order": 0.81, "charge": -1.06, "hydrogen_bonds_accepted": 0, "angle_from_the_leaving_atom": 84}, {"atoms": "Si2–O4", "group": "O", "length_ang": 1.576, "bond_order": 1.04, "charge": -1.17, "hydrogen_bonds_accepted": 1, "angle_from_the_leaving_atom": 88}, {"atoms": "Si2–F7", "group": "F", "length_ang": 1.651, "bond_order": 0.55, "charge": -0.61, "hydrogen_bonds_accepted": 0, "angle_from_the_leaving_atom": 81}]}, {"point": "the products' complex", "molecules": "SiH₇N₂O₂F + SiH₅N + F⁻", "free_energy_at_25_C_kJ_per_mol": {"ωB97M-V": -30.5, "PBE0-D3(BJ)": -23.1, "r²SCAN-D4": -37.2, "LC-ωPBE-D3(BJ)": -22.7, "CCSD(T)": -30.1, "ωB97M-V in C-PCM": -24.8}, "energy_without_thermal_terms_by_ωB97M-V_kJ_per_mol": -104.1, "centre": "Si2", "centre's_charge": 1.84, "centre's_neighbours": [{"atoms": "Si2–N5", "group": "NH₂(Si), which leaves", "length_ang": 3.823, "bond_order": 0, "charge": -1.01, "hydrogen_bonds_accepted": 1}, {"atoms": "Si2–N1", "group": "NH₃", "length_ang": 2.018, "bond_order": 0.4, "charge": -0.79, "hydrogen_bonds_accepted": 0}, {"atoms": "Si2–N3", "group": "NH₂", "length_ang": 1.725, "bond_order": 0.79, "charge": -1.06, "hydrogen_bonds_accepted": 0}, {"atoms": "Si2–O4", "group": "OH", "length_ang": 1.669, "bond_order": 0.72, "charge": -0.98, "hydrogen_bonds_accepted": 0}, {"atoms": "Si2–F8", "group": "F", "length_ang": 1.722, "bond_order": 0.48, "charge": -0.66, "hydrogen_bonds_accepted": 0}, {"atoms": "Si2–O9", "group": "OH", "length_ang": 1.677, "bond_order": 0.7, "charge": -0.96, "hydrogen_bonds_accepted": 0}]}], "another_path": {"mechanism": "associative: the centre takes a new group, and the bond breaks afterwards", "points": ["the reactants' complex", "saddle 1", "intermediate 1", {"point": "saddle 5", "what": "Between the two ends of its descents, H14 moves from O4 to O9 and H21 moves from F7 to N5.", "unstable_mode_per_cm": "636i", "that_mode_mostly_changes": ["O9–H14", "O4–H14"], "free_energy_at_25_C_kJ_per_mol": {"ωB97M-V": 56.9, "PBE0-D3(BJ)": 55.4, "r²SCAN-D4": 41.0, "LC-ωPBE-D3(BJ)": 60.4, "CCSD(T)": 60.0, "ωB97M-V in C-PCM": 72.1}, "energy_without_thermal_terms_by_ωB97M-V_kJ_per_mol": -3.9, "centre": "Si2", "centre's_charge": 1.79, "centre's_neighbours": [{"atoms": "Si2–N5", "group": "NH(Si), which leaves", "length_ang": 1.804, "bond_order": 0.61, "charge": -1.13, "hydrogen_bonds_accepted": 1}, {"atoms": "Si2–N1", "group": "NH₃", "length_ang": 2.048, "bond_order": 0.38, "charge": -0.78, "hydrogen_bonds_accepted": 0, "angle_from_the_leaving_atom": 88}, {"atoms": "Si2–N3", "group": "NH₂", "length_ang": 1.722, "bond_order": 0.81, "charge": -1.05, "hydrogen_bonds_accepted": 0, "angle_from_the_leaving_atom": 119}, {"atoms": "Si2–O4", "group": "OH", "length_ang": 1.632, "bond_order": 0.83, "charge": -1.04, "hydrogen_bonds_accepted": 0, "angle_from_the_leaving_atom": 115}, {"atoms": "Si2–F8", "group": "F", "length_ang": 1.732, "bond_order": 0.46, "charge": -0.65, "hydrogen_bonds_accepted": 0, "angle_from_the_leaving_atom": 89}], "other_changing_bonds": [{"atoms": "O4–H14", "length_ang": 1.149, "bond_order": 0.49}, {"atoms": "N5–H21", "length_ang": 1.5, "bond_order": 0.26}, {"atoms": "F7–H21", "length_ang": 1.026, "bond_order": 0.55}, {"atoms": "O9–H14", "length_ang": 1.288, "bond_order": 0.37}]}, "intermediate 3", "saddle 4", "the products' complex"]}, "net_reaction": {"about": "That bond's reaction with the neutral reagent, between separate molecules in the continuum with no explicit water, each at 1 mol/L but for water, which is pure. Against eight measured equilibria, ωB97M-V's net reactions are 28 kJ/mol (109%) too favourable for the four in which HF replaces a borate's OH, and 6 (47%) off on average for the rest. Against the NBS tables (Wagman et al., J. Phys. Chem. Ref. Data 11, Suppl. 2, 1982), ωB97M-V in SMD hydrates a lone HF 14 kJ/mol (43%) too weakly, and a water 4 kJ/mol (16%) too strongly, which by itself makes the side with HF too high.", "smiles": "F + N[Si](N)(O)N[SiH3] >> N[SiH3] + N[Si](N)(O)F", "free_energy_at_25_C_kJ_per_mol": {"ωB97M-V": -82.7, "PBE0-D3(BJ)": -78.6, "r²SCAN-D4": -87.0, "LC-ωPBE-D3(BJ)": -78.6, "CCSD(T)": -80.7, "ωB97M-V in C-PCM": -83.0}, "energy_without_thermal_terms_by_ωB97M-V_kJ_per_mol": -74.8}, "other_saddles_or_held_points": {"about": "These are the structures' own B3LYP-D4 energies, with no thermal terms, above the reactants' complex. None is on the paths above.", "list": [{"between": ["the products' complex", "an adduct"], "is_a_saddle": true, "energy_kJ_per_mol": 2.1, "changing_bonds_ang": ["Si–N 2.40"]}, {"between": ["the reactants' complex", "an adduct"], "is_a_saddle": true, "energy_kJ_per_mol": 45.6, "changing_bonds_ang": ["Si–F 2.29", "F–H 1.26", "F–H 1.05"]}, {"between": ["intermediate 3", "an adduct"], "is_a_saddle": true, "energy_kJ_per_mol": 54.5, "changing_bonds_ang": ["O–H 1.12", "O–H 1.33"]}, {"between": ["intermediate 1", "an adduct"], "is_a_saddle": true, "energy_kJ_per_mol": 54.7, "changing_bonds_ang": ["N–H 1.22", "O–H 1.30"]}, {"between": ["an adduct", "an adduct"], "is_a_saddle": true, "energy_kJ_per_mol": 61.7, "changing_bonds_ang": ["N–H 1.36", "F–H 1.18", "O–H 1.17", "O–H 1.17"]}]}, "starts_in_the_search": 9527, "series": ["Si–NHSiH₃, with NH₂ or OH on the centre, in which what changes is the number of OH groups on the centre", "Si(NH₂)₂(OH)–NHSiH₃ with each etchant"], "structures_ang": {"the separate cluster": ["N -0.468 0.579 2.081", "Si -0.015 0.574 0.437", "N 1.290 1.677 0.331", "O -1.118 1.071 -0.710", "N 0.180 -1.072 -0.034", "Si -0.251 -1.839 -1.521", "H -0.494 1.441 2.620", "H -1.112 -0.114 2.453", "H 1.650 1.953 -0.581", "H 2.042 1.643 1.017", "H -1.260 2.024 -0.802", "H 0.674 -1.667 0.631", "H -1.722 -1.955 -1.709", "H 0.326 -3.207 -1.509", "H 0.279 -1.109 -2.703"], "the reactants' complex": ["N 0.291 -1.306 -0.669", "Si -0.534 0.116 -0.205", "N 0.735 1.266 0.075", "O -1.461 0.114 1.154", "N -1.654 0.421 -1.478", "Si -1.491 0.050 -3.157", "F 1.610 -1.036 3.731", "F -0.426 -0.013 3.545", "O 2.874 0.031 1.538", "H 1.169 -1.563 -0.224", "H -0.217 -2.131 -0.980", "H 0.472 2.119 0.569", "H 1.298 1.525 -0.737", "H -1.030 0.070 2.047", "H -2.489 0.949 -1.224", "H -2.554 0.777 -3.897", "H -0.164 0.467 -3.685", "H -1.633 -1.402 -3.447", "H 0.620 -0.545 3.650", "H 2.462 -0.372 2.330", "H 2.120 0.465 1.064"], "saddle 1": ["N 1.721 -1.461 -0.886", "Si 0.518 -0.354 -0.441", "N 0.547 -0.104 1.370", "O -1.041 -0.358 -0.985", "N 1.038 1.174 -1.053", "Si 0.095 2.425 -1.777", "F -0.422 -2.363 0.463", "F -1.670 0.789 2.303", "O -2.423 -1.738 2.073", "H 1.615 -2.451 -0.688", "H 2.320 -1.270 -1.685", "H 1.313 0.515 1.655", "H 0.666 -1.001 1.852", "H -1.484 -1.166 -0.672", "H 2.032 1.384 -0.959", "H -0.493 2.028 -3.085", "H -1.033 2.857 -0.910", "H 0.989 3.589 -2.007", "H -0.380 0.324 1.752", "H -1.688 -2.044 1.479", "H -2.220 -0.775 2.201"], "intermediate 1": ["N -0.993 -0.431 1.253", "Si 0.315 0.157 -0.190", "N -0.950 -0.138 -1.363", "O 0.348 1.670 0.515", "N 1.435 -1.060 0.350", "Si 2.966 -1.415 -0.358", "F -1.963 2.165 1.597", "F 1.425 0.644 -1.416", "O -2.858 1.988 -0.868", "H -1.656 0.342 1.434", "H -1.526 -1.278 1.036", "H -2.223 1.289 -1.159", "H -1.617 -0.888 -1.194", "H -0.484 1.934 0.995", "H -0.519 -0.605 2.144", "H 2.885 -1.841 -1.780", "H 3.548 -2.548 0.413", "H 3.937 -0.290 -0.292", "H -0.653 -0.172 -2.336", "H -2.596 2.127 0.081", "H 1.180 -1.651 1.138"], "saddle 2": ["N 1.083 0.645 -1.364", "Si 0.711 -0.407 0.351", "N 1.608 -1.701 -0.340", "O 1.354 0.806 1.235", "N -1.046 -0.240 -0.027", "Si -2.226 -0.413 1.265", "F -1.664 -1.983 -1.740", "F 0.296 -1.399 1.708", "O 1.227 3.040 0.271", "H 2.069 0.581 -1.633", "H 0.910 1.644 -1.166", "H 2.125 -1.662 -1.212", "H 1.727 -2.585 0.145", "H 1.293 1.871 0.807", "H -1.258 0.591 -0.586", "H -3.495 0.171 0.754", "H -2.467 -1.840 1.572", "H -1.864 0.311 2.507", "H 0.535 0.368 -2.183", "H 0.468 3.490 0.669", "H -1.387 -1.288 -1.034"], "intermediate 2": ["N -0.908 -0.682 1.667", "Si -0.591 -0.685 -0.424", "N -2.316 -0.615 -0.543", "O 0.295 -2.012 -0.303", "N 0.285 0.882 -0.146", "Si 1.407 1.448 -1.377", "F -1.355 2.735 0.179", "F -0.450 -0.402 -2.139", "O 2.417 -1.814 1.149", "H -1.439 -1.514 1.936", "H -1.410 0.128 2.042", "H -2.940 -0.914 0.200", "H -2.755 -0.702 -1.455", "H 1.576 -1.879 0.565", "H 0.739 0.914 0.771", "H 0.689 2.120 -2.483", "H 2.279 2.458 -0.717", "H 2.287 0.386 -1.920", "H -0.017 -0.744 2.167", "H 2.898 -1.048 0.804", "H -0.690 1.938 0.029"], "saddle 3": ["N 0.381 -0.799 1.663", "Si 0.875 0.415 0.021", "N 1.359 1.580 1.196", "O 1.747 -0.761 -0.615", "N -0.928 0.338 -0.368", "Si -1.449 0.829 -1.998", "F -2.245 1.697 1.179", "F 1.038 1.602 -1.238", "O 0.624 -3.076 -0.840", "H -0.296 -0.406 2.323", "H 1.229 -1.011 2.196", "H 1.784 2.454 0.902", "H 1.565 1.364 2.166", "H 1.082 -2.167 -0.734", "H -1.293 -0.601 -0.177", "H -2.834 0.314 -2.152", "H -1.480 2.301 -2.098", "H -0.613 0.230 -3.060", "H 0.013 -1.703 1.352", "H 0.998 -3.628 -0.138", "H -1.560 1.030 0.420"], "intermediate 3": ["N -1.170 -2.512 0.433", "Si -0.155 -0.775 0.276", "N 0.277 -0.935 1.938", "O -1.392 -0.010 -0.366", "N 1.088 0.766 0.085", "Si 0.383 2.340 0.549", "F 0.837 -1.612 -0.767", "F 1.657 1.155 -2.493", "O -0.896 0.735 -2.896", "H -1.540 -2.770 -0.485", "H -0.617 -3.308 0.765", "H -0.202 -1.568 2.572", "H 0.786 -0.222 2.452", "H -1.135 0.457 -1.964", "H 1.352 0.848 -0.943", "H -0.420 2.190 1.781", "H -0.429 2.860 -0.564", "H 1.502 3.277 0.820", "H -1.980 -2.425 1.054", "H 0.080 0.917 -2.822", "H 1.973 0.592 0.575"], "saddle 4": ["N -1.659 1.349 0.434", "Si -0.038 0.403 0.129", "N -0.809 -1.127 0.095", "O 0.561 1.221 -1.078", "N 1.956 -0.883 0.146", "Si 2.445 -1.623 1.667", "F 0.533 0.815 1.622", "F -3.317 1.108 -1.610", "O -1.207 1.570 -3.091", "H -1.468 2.350 0.537", "H -2.144 1.060 1.289", "H -1.808 -1.186 -0.086", "H -0.336 -1.978 -0.191", "H -0.516 1.452 -2.381", "H 2.608 -0.163 -0.174", "H 1.272 -2.288 2.275", "H 2.958 -0.553 2.549", "H 3.512 -2.640 1.472", "H -2.348 1.252 -0.373", "H -2.056 1.401 -2.599", "H 1.863 -1.543 -0.632"], "the products' complex": ["N -1.468 -0.362 -2.191", "Si -0.815 -0.770 -0.326", "N -2.281 -0.095 0.282", "O -0.695 -2.383 -0.738", "N 2.318 0.495 1.461", "Si 1.966 2.022 2.211", "F -0.461 -2.661 -3.268", "F -0.273 -1.087 1.278", "O 0.513 0.176 -0.715", "H -2.480 -0.473 -2.299", "H -1.032 -1.041 -2.848", "H -2.409 0.065 1.277", "H 3.295 0.308 1.226", "H -1.236 0.588 -2.491", "H 1.174 0.279 0.013", "H 2.520 2.193 3.583", "H 2.532 3.089 1.350", "H 0.492 2.157 2.291", "H 1.918 -0.333 1.907", "H -0.615 -2.571 -1.723", "H -2.965 0.403 -0.278"], "saddle 5": ["N -0.679 0.252 1.718", "Si -0.748 0.306 -0.328", "N -2.325 -0.379 -0.223", "O -0.406 1.900 -0.281", "N 0.682 -0.794 -0.346", "Si 0.889 -1.917 -1.682", "F 2.772 0.621 -0.391", "F -0.797 0.215 -2.057", "O 0.780 2.759 1.666", "H -0.556 -0.668 2.149", "H -1.534 0.649 2.117", "H -2.867 -0.465 0.629", "H -2.886 -0.533 -1.055", "H 0.163 2.323 0.623", "H 0.846 -1.273 0.543", "H 1.463 -1.239 -2.866", "H 1.862 -2.943 -1.221", "H -0.359 -2.619 -2.066", "H 0.083 0.874 2.029", "H 1.710 2.858 1.418", "H 1.904 0.074 -0.375"]}, "run_times": ["search by a learned potential (OrbMol-v2) plus a model of solvation, 2 runs (15 to 21 atoms): 139 to 1,108 s each on 16 vCPUs (AMD EPYC).", "convergence of saddles, with the descents to their ends, by B3LYP-D4 in C-PCM water, in PySCF, 10 runs (21 atoms): 198 to 414 s each on 8 vCPUs (AMD EPYC, Intel Xeon).", "relaxation of the lowest candidates by B3LYP-D4 in C-PCM water, in PySCF, 5 runs (21 atoms): 207 to 307 s each on 8 vCPUs (AMD EPYC, Intel Xeon).", "vibrations by B3LYP-D4 in C-PCM water, in PySCF, 11 runs (15 to 21 atoms): 123 to 399 s each on 16 vCPUs (AMD EPYC, Intel Xeon).", "def2-TZVPD single points in PySCF, in four functionals in SMD water, and in ωB97M-V also in C-PCM and a vacuum, 19 runs (2 to 21 atoms): 11 to 575 s each on 4 vCPUs (AMD EPYC, Intel Xeon).", "relaxation of the lowest candidates by B3LYP-D4 in C-PCM water, in PySCF, 5 runs (2 to 15 atoms): 12 to 186 s each on 4 vCPUs (AMD EPYC).", "search by a learned potential (OrbMol-v2) plus a model of solvation, 4 runs (2 to 10 atoms): 11 to 308 s each on 4 vCPUs (AMD EPYC).", "vibrations by B3LYP-D4 in C-PCM water, in PySCF, 4 runs (2 to 10 atoms): 7 to 106 s each on 4 vCPUs (AMD EPYC)."]}